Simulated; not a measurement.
{"formula": "K4EuGe2Se6", "space_group": "C2", "property": "electric field gradients and quadrupole couplings", "method": {"name": "r²SCAN+rVV10", "program": "dft", "known_error": "In our tests on 74 crystals, none a known magnet or with a U, 83 quadrupole couplings lay typically 10% from the measured ones, but small ones can be far off, and in four salts with nearly degenerate d orbitals Fe's Mössbauer splittings were mostly 1.6 to 3 times too large."}, "notes": ["The gradients are for atoms at rest. Vzz is the tensor's principal value of largest size. A coupling is the size of eQVzz/h, for the isotope's tabulated quadrupole moment Q (Stone, IAEA, INDC(NDS)-0833, 2021). A site's number counts its element's sites in the structure's order.", "Spin–orbit coupling is left out, which can move the gradients at and beside Eu. In our tests it moved some heavy elements' by next to nothing, and Bi's in Bi₂Se₃ by over half.", "We haven't compared a gradient at Eu with measurement, so the known error doesn't cover it.", "The gradients are those of the magnetic state, whose order, uneven filling of the orbitals or slight distortion can give a site a gradient or an asymmetry that the structure's symmetry forbids. Where it makes a site's atoms differ, the largest is given. An NQR line leaves out the hyperfine field of that order, which would split it.", "The remaining notes are on the crystal's structure and ground state.", "r²SCAN can make the volume of a compound of divalent Eu 5% too small.", "r²SCAN puts europium's filled 4f states too high, so the real gap may be much wider than r²SCAN's.", "r²SCAN+rVV10 can choose the wrong magnetic order, or give one to a crystal that really has none."], "caution": "Some of these results are doubtful; see the notes after them.", "structure": {"cell": {"a": 7.418, "b": 12.792, "c": 8.556, "beta": 106.7}, "sites": [["K", "2a", 0, 0, 0], ["K", "2a", 0, 0.3081, 0], ["K", "2a", 0, 0.6428, 0], ["K", "2b", 0, 0.1515, 0.5], ["Eu", "2b", 0, 0.482, 0.5], ["Ge", "4c", 0.0486, 0.8184, 0.6485], ["Se", "4c", 0.2129, 0.658, 0.728], ["Se", "4c", 0.2266, 0.8293, 0.2631], ["Se", "4c", 0.2487, 0.9655, 0.7334]], "relaxed_in": "r²SCAN+rVV10", "starting_structure": "a guess, made by putting other elements into another crystal's structure, and relaxing or resizing it with learned potentials"}, "values": {"sites": {"K1": {"Vzz_1e21_V_per_m2": -1.11, "asymmetry": 0.11, "Vzz_axis": "at 47° to its shortest bond (to Se)", "isotope": "39K", "quadrupole_coupling_size_MHz": 1.62, "highest_NQR_line_MHz": 0.813}, "K2": {"Vzz_1e21_V_per_m2": -2.03, "asymmetry": 0.93, "Vzz_axis": "at 39° to its shortest bond (to Se)", "isotope": "39K", "quadrupole_coupling_size_MHz": 2.97, "highest_NQR_line_MHz": 1.68}, "K3": {"Vzz_1e21_V_per_m2": -2.34, "asymmetry": 0.11, "Vzz_axis": "at 12° to its shortest bond (to Se)", "isotope": "39K", "quadrupole_coupling_size_MHz": 3.41, "highest_NQR_line_MHz": 1.71}, "K4": {"Vzz_1e21_V_per_m2": 0.21, "asymmetry": 0.97, "isotope": "39K", "quadrupole_coupling_size_MHz": 0.3, "highest_NQR_line_MHz": 0.172}, "Eu": {"Vzz_1e21_V_per_m2": -2.98, "asymmetry": 0.17, "isotope": "151Eu", "quadrupole_coupling_size_MHz": 65.0, "highest_NQR_line_MHz": 19.4}, "Ge": {"Vzz_1e21_V_per_m2": -5.54, "asymmetry": 0.1, "isotope": "73Ge", "quadrupole_coupling_size_MHz": 26.3, "highest_NQR_line_MHz": 4.37}, "Se1": {"Vzz_1e21_V_per_m2": 33.3, "asymmetry": 0.15}, "Se2": {"Vzz_1e21_V_per_m2": 34.0, "asymmetry": 0.14}, "Se3": {"Vzz_1e21_V_per_m2": 33.5, "asymmetry": 0.13}}}, "ground_state": {"method": "r²SCAN+rVV10", "program": "dft", "energy_above_hull_meV_per_atom": 0, "magnetic_order": "ferromagnetic", "kind_of_order_is_decided_in_this_method": false}, "notes_on_the_results": {"notes": ["Where the asymmetry is near 1, Vzz's sign and axis say little.", "The remaining notes are on the crystal's structure and ground state.", "The magnetic order is undecided, since the lowest states are too close to rank with confidence. The spins lie 7.4 Å or more apart and hardly couple, so they would be paramagnetic at all but the lowest temperatures."]}, "run_times": {"this_property": ["r²SCAN+rVV10 single point with electric field gradients (13 atoms, 96 k-points, spin-polarised): 51 s on 16 vCPUs (AMD EPYC)."]}}